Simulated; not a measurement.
{"formula": "Rb2NaSnOF5", "space_group": "I4mm", "property": "relaxed structure and formation energy", "method": {"name": "r²SCAN", "program": "dft", "known_error": "On oxides and halides in our tests, it missed measured formation enthalpies by 0.07 eV per atom and volumes by 1% on average. Its competing phases and elements may have used any of our builds. Put on one zero, their energies agreed within 0.13 meV per atom in nine of ten, but about one magnetic run in fifty ended in another state."}, "notes": ["A learned potential took the relaxation's first steps, and DFT finished it. No distortion of lower symmetry was looked for, except any that an order of spins or orbitals brings, so the crystal may be unstable against one.", "The values with spin–orbit coupling rest on a further run, with no atom moved. All the others leave it out.", "The hull is built from a list of measured and predicted phases of these elements, in the same method. Most of those were relaxed by a learned potential and then loosely by DFT, which in a few left the potential's cell as it was.", "A label such as F1 counts that element's sites, in the structure's order.", "Our list of phases has no other structure of this formula, so none was compared.", "The gap of a halide in r²SCAN is typically 25 to 35% too narrow, by our tests."], "structure": {"cell": {"a": 6.066, "c": 8.864}, "sites": [["Rb", "4b", 0, 0.5, 0], ["Na", "2a", 0, 0, 0.227], ["Sn", "2a", 0, 0, 0.7635], ["O", "2a", 0, 0, 0.9771], ["F", "2a", 0, 0, 0.535], ["F", "8c", 0.2364, 0.2364, 0.7383]], "relaxed_in": "r²SCAN", "before_relaxation": {"source": "a calculated one from the Open Quantum Materials Database", "space_group": "I4mm", "cell": {"a": 6.007, "c": 8.441}, "sites": [["Rb", "4b", 0, 0.5, 0], ["Na", "2a", 0, 0, 0.2445], ["Sn", "2a", 0, 0, 0.764], ["O", "2a", 0, 0, 0.9878], ["F", "2a", 0, 0, 0.5213], ["F", "8c", 0.2397, 0.2397, 0.7379]]}}, "values": {"formation_energy_eV_per_atom": -2.756, "energy_above_hull_meV_per_atom": 53, "cohesive_energy_eV_per_atom": 4.06, "band_gap_eV": 3.51, "gap_is_direct": true, "least_direct_gap_eV": 3.51, "density_g_per_cm3": 4.31, "volume_Å3_per_atom": 16.31, "magnetic_order": "none", "formation_energy_with_spin_orbit_eV_per_atom": -2.753, "band_gap_with_spin_orbit_eV": 3.5, "least_direct_gap_with_spin_orbit_eV": 3.5, "dimensions_of_bonding": 3, "is_polar": true, "nearest_neighbours_Å": {"Sn–O": 1.89, "Sn–F": 2.03, "Na–O": 2.22, "Rb–F": 3.01}, "neighbours": {"Rb": "10 F (4 at 3.01, 2 at 3.05 and 4 at 3.16 Å) and 2 O at 3.04 Å [RbF₁₀O₂ cuboctahedron]", "Na": "1 O at 2.22 Å and 5 F (4 at 2.26 and 1 at 2.73 Å) [NaOF₅ octahedron, uneven bonds]", "Sn": "1 O at 1.89 Å and 5 F (1 at 2.03 and 4 at 2.04 Å) [SnOF₅ octahedron, angles 84 to 96°]", "O": "1 Sn at 1.89 Å, 1 Na at 2.22 Å and 4 Rb at 3.04 Å", "F1": "1 Sn at 2.03 Å, 1 Na at 2.73 Å and 4 Rb at 3.05 Å", "F2": "1 Sn at 2.04 Å, 1 Na at 2.26 Å and 4 Rb (2 at 3.01 and 2 at 3.16 Å)"}, "shortest_distances_of_other_pairs_Å": {"Rb–Na": 3.64, "Rb–Sn": 3.69}, "lowest_mixture_of_other_formulas": [{"formula": "Rb2SnOF4", "space_group": "Pnma", "share_of_atoms": 0.8, "formation_energy_eV_per_atom": -2.773, "structure_is_by_analogy": true}, {"formula": "NaF", "space_group": "Fm-3m", "share_of_atoms": 0.2, "formation_energy_eV_per_atom": -2.951, "structure_is_from": "the Materials Project"}], "energy_above_that_mixture_meV_per_atom": 53}, "notes_on_the_results": {"notes": ["Through its 1 O and 5 F, Na shares corners with 6 Sn. Through its 1 O and 5 F, Sn shares corners with 6 Na. That count leaves out Rb.", "The formation energy is relative to bcc Rb, bcc Na, grey Sn, O₂ molecules and F₂ molecules.", "No moments survive from a start with parallel spins.", "The band gap is direct, at Γ."]}, "run_times": {"relaxation_and_ground_state": ["The learned potential PET-MAD, first guess at the structure, which DFT may not use (10 atoms): 13 s on 4 vCPUs (AMD EPYC).", "r²SCAN single point, 3 runs (10 atoms): from 5 s (75 k-points) to 12 s (6×6×6 k-mesh) on 4 vCPUs (AMD EPYC), summing to 28 s.", "r²SCAN relaxation (10 atoms, 75 k-points, 7 steps): 17 s on 4 vCPUs (Intel Xeon).", "r²SCAN single point with band energies, 2 runs (10 atoms, 75 k-points): 10 s (bands at 59 k-points) and 10 s (bands at 3 k-points) on 4 vCPUs.", "r²SCAN+SOC single point with band energies (10 atoms, 75 k-points, bands at 8 k-points): 13 s on 4 vCPUs (AMD EPYC).", "Together these used 6.1 vCPU-minutes."]}}